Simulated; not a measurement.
{"formula": "Sr6TiO8", "space_group": "Fm-3m", "property": "point defect", "of": {"defect": "La on Sr's site"}, "method": {"name": "HSE06 supercell at one k-point, with the atoms held where r²SCAN left them after a search in PBEsol, and corrected for its size", "program": "VASP 6.6.1, with our DFT code for the band gap and the permittivities, and pydefect 0.10.1 for the correction"}, "notes": ["Only the nearest neighbours are listed, so longer bonds may be left out.", "In such a compound of Ti, HSE06's gap may be too wide as well as too narrow, and the levels' depths err with it.", "The remaining notes are on the crystal's structure and ground state.", "In a wide-gap oxide of Ti, V, Nb, Ta, Mo or W, the gap in r²SCAN is typically 0 to 15% below the measured edge of absorption, by our tests."], "caution": "Some of these results are doubtful; see the notes after them.", "structure": {"cell": {"a": 10.024}, "sites": [["Sr", "24d", 0, 0.25, 0.25], ["Ti", "4a", 0, 0, 0], ["O", "8c", 0.25, 0.25, 0.25], ["O", "24e", 0.203, 0, 0]], "relaxed_in": "r²SCAN", "starting_structure": "a guess, made by putting other elements into a structure that a learned potential had relaxed, and scaling its cell"}, "values": {"host_band_gap_eV": 4.75, "stable_charges": [1, 0], "further_charges_may_be_stable": true, "transition_levels": [{"charges": "+1/0", "above_valence_band_eV": 3.95, "below_conduction_band_eV": 0.8}]}, "ground_state": {"method": "r²SCAN", "program": "our DFT code", "energy_above_hull_meV_per_atom": 74, "magnetic_order": "none"}, "notes_on_the_results": {"notes": ["Charges from +2 to −1 were calculated, in a supercell of 60 atoms whose images lie 10.0 Å apart. There, at one mean-value k-point, away from Γ, VASP relaxed 13 defect structures with PBEsol, and then, with r²SCAN, the best at each charge that the defect held. A relaxation stops, often at its first step in the second functional, once it is predicted to gain under 4 meV more in the first or 8 meV in the second, and that gain is counted. One that runs out of steps may have up to 50 meV left. The size correction (after Kumagai and Oba) uses a static permittivity of 21.", "VASP then ran HSE06 on three of the defect's structures and on the perfect cell, with the atoms held. Those are the states that were stable in r²SCAN or might become so, with any other spin that lay lowest in PBEsol but that neither of the two could hold, and the hybrid hasn't tested any other charge. The valence-band top is the perfect cell's highest level, moved by r²SCAN's step from its k-point to the true top, and the gap of 4.7 eV is HSE06's by our DFT code.", "As the Fermi level rises through the gap, the defect's charge goes from +1 to 0. (+1/0) lies 3.95 eV above the valence-band top and 0.80 eV below the conduction-band bottom. No negative state was found to be stable in the gap (but no starting structure put a second electron into the first one's distortion).", "Counting from the valence-band top, the study from r²SCAN's energies, in the same gap, has (+1/0) at 3.63 eV. That study's energy at a charge of 0 isn't plain r²SCAN's, whose self-interaction tends to spread a carrier. The trapped electron's energy is taken from its orbital, as calculated in the same structure without that carrier.", "At a charge of +1, it has 6 O at 2.43 to 2.49 Å, where Sr had 6 O at 2.51 to 2.55 Å. At a charge of 0, with one unpaired electron and 93% of the atoms' spin on one Ti, it has 6 O at 2.40 to 2.50 Å, where Sr had 6 O at 2.51 to 2.55 Å.", "In HSE06 some of the charge is in a band at a charge of +2, so that state is left out.", "With self-interaction taken out, the study in r²SCAN traps an electron 1.12 eV from the conduction-band bottom, at a charge of 0. Methods can differ by half an eV or more on such a carrier, even on one structure.", "Where La has a partly filled d or f shell, its levels are less sure, since its structures and spins come from semilocal functionals, and a hybrid too can misplace such a shell. At a charge of −1 the extra electrons spread widely from each of the search's usual starting structures that settled in PBEsol, whose conduction band lies too low. So four distorted starting structures were relaxed again at a k-point where that band lies 0.18 eV higher. None gave a settled structure with those electrons localised in the gap. A DX centre isn't ruled out.", "These further numbers aren't settled. A state at a charge of +2 isn't counted, since some of the charge is in a band. If it is counted, then by HSE06's own states, at +2, +1 and 0, (+2/+1) lies 0.11 eV above the valence-band top. The energy of so spread a hole depends on the cell. At its one k-point, the perfect crystal's highest filled level lies 0.10 eV below the valence-band top, and the hole gains up to 0.13 eV by exchange with itself."], "on_the_method": {"known_error": "Twenty donors' levels were 0.13 eV from measured ones on average, but the eight deeper than 0.1 eV were 0.3 off and the worst 1.2."}}, "run_times": {"this_property": ["Our DFT code, r²SCAN single point (15 atoms, 4×4×4 k-mesh): 6 s on 4 vCPUs (AMD EPYC).", "Our DFT code, HSE06 single point with band energies (15 atoms, 3×3×3 k-mesh, bands at 1 k-point): 20 s on 16 vCPUs (AMD EPYC).", "Our DFT code, r²SCAN single point with band energies (15 atoms, 4×4×4 k-mesh, bands at 4 k-points): 7 s on 4 vCPUs (AMD EPYC).", "Our DFT code, r²SCAN DFPT Γ-point phonons, permittivity and Born charges with their ground state (15 atoms, 4×4×4 k-mesh, further k-points of its own for the field's response): 46 s on 16 vCPUs (AMD EPYC).", "pydefect, finite-size charge corrections, 23 runs: 2 to 3 s each on 4 vCPUs (AMD EPYC), summing to 53 s.", "Its runs, timed or not, include those on the perfect crystal, and the semilocal search for the defect's structures."]}}